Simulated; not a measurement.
{"formula": "Mg5Pd3Zn", "space_group": "P6_3/mcm", "property": "Bader charges", "method": {"name": "r²SCAN, with Bader's analysis of the density", "program": "our DFT code", "known_error": "In our tests on over 100 crystals, our DFT code's and VASP's mean charges of an element differed by 0.01 e in the median, and by about 0.3 e at most, in perchlorates, where our DFT code's match a calculation with all the electrons."}, "notes": ["A Bader charge is not an oxidation state: in a salt it's usually smaller, and in an alloy it also counts how the atoms share the space.", "Our own script averages the atoms' charges, and gives any maximum of the density on a bond between two like atoms of a non-metal or metalloid to those atoms.", "Electrons between the atoms, as in an electride, count as an atom's unless the density has a maximum there."], "values": {"mean_charges_e": {"Mg": 1.54, "Pd": -2.37, "Zn": -0.58}, "mean_basin_volumes_Å3": {"Mg": 6.1, "Pd": 33.4, "Zn": 20.4}}, "structure": {"cell": {"a": 7.947, "c": 5.525}, "sites": [["Mg", "4d", "1/3", "2/3", 0], ["Mg", "6g", 0.3044, 0, 0.25], ["Pd", "6g", 0.6379, 0, 0.25], ["Zn", "2b", 0, 0, 0]], "relaxed_in": "r²SCAN", "starting_structure": "a calculated one from the Alexandria database"}, "ground_state": {"method": "r²SCAN", "program": "our DFT code", "energy_above_hull_meV_per_atom": 76, "magnetic_order": "none"}, "run_times": {"this_property": ["Our DFT code, r²SCAN single point with Bader charges (18 atoms, 441 k-points): 18 s on 16 vCPUs (Intel Xeon)."]}}